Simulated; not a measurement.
{"formula": "ZrSiO4", "space_group": "I4_1/a", "property": "point defect", "of": {"defect": "Ce on Zr's site"}, "method": {"name": "HSE06 supercell at one k-point, with the atoms held where r²SCAN left them after a search in PBEsol, and corrected for its size", "program": "VASP 6.6.1, with our DFT code for the band gap and the permittivities, and pydefect 0.10.1 for the correction", "known_error": "Levels of a 4f shell weren't checked against measurement, but in r²SCAN Eu's lay 1.1 and 2.9 eV nearer the valence band, in two crystals, than an empirical model of spectra puts them."}, "notes": ["Charges from +2 to −2 were calculated, in a supercell of 96 atoms whose images lie 9.5 Å apart. There, at one mean-value k-point, away from Γ, VASP relaxed 16 defect structures with PBEsol, and then, with r²SCAN, the best at each charge that the defect held. A relaxation stops, often at its first step in the second functional, once it is predicted to gain under 4 meV more in the first or 8 meV in the second, and that gain is counted. One that runs out of steps may have up to 50 meV left. The size correction (after Kumagai and Oba) uses a static permittivity of 13.6 to 15.6 by axis.", "An electron that might trap itself beside it wasn't sought.", "The remaining notes are on the crystal's structure and ground state.", "The measured crystal that matches it was made under high pressure, and may be only metastable at normal pressure.", "A real form can lie above another if it is made at high pressure or temperature. DFT can also misrank two forms, as r²SCAN puts rutile above anatase, and hcp Co above bcc.", "The gap in r²SCAN is typically 20 to 30% too narrow, by our tests."], "caution": "Some of these results are doubtful; see the notes after them.", "values": {"stable_charges": null, "transition_levels": null}, "structure": {"origin_choice": 2, "cell": {"a": 4.739, "c": 10.534}, "sites": [["Zr", "4a", 0, 0.25, 0.125], ["Si", "4b", 0, 0.25, 0.625], ["O", "16f", 0.1569, 0.0087, 0.2977]], "relaxed_in": "r²SCAN", "starting_structure": "a measured one from the Crystallography Open Database"}, "ground_state": {"method": "r²SCAN", "program": "our DFT code", "energy_above_hull_meV_per_atom": 69, "magnetic_order": "none"}, "notes_on_the_results": {"notes": ["VASP then ran HSE06 on four of the defect's structures and on the perfect cell, with the atoms held. Those are the states that were stable in r²SCAN or might become so, and the hybrid hasn't tested any other charge. The valence-band top is the perfect cell's highest level, moved by r²SCAN's step from its k-point to the true top, and the gap of 6.0 eV is HSE06's by our DFT code.", "Its levels in HSE06 aren't settled, since the study in r²SCAN, with self-interaction taken out, traps a hole on it, and the hybrid binds it less than that study does, and by under 0.6 eV if at all, on a structure from that study.", "Counting from the valence-band top, the study from r²SCAN's energies, in the same gap, has (+1/0) at 0.56 eV; (0/−1) at 3.71 eV. That study's energy at a charge of +1 isn't plain r²SCAN's, whose self-interaction tends to spread a carrier. The trapped hole's energy is taken from its orbital, as calculated in the same structure without that carrier. Not all of that study's levels are settled.", "These further numbers aren't settled. By HSE06's own states, at +2, +1, 0 and −1, the metastable (+1/0) lies 0.22 eV above the valence-band top, (+2/0) lies 0.24 eV above the valence-band top and (0/−1) lies 2.65 eV below the conduction-band bottom.", "The remaining notes are on the crystal's structure and ground state.", "The crystal lies 69 meV per atom above another structure of this formula, a measured one (COD 9005518) in space group I4_1/amd."]}, "run_times": {"this_property": ["Our DFT code, r²SCAN single point (12 atoms, 75 k-points): 5 s on 4 vCPUs (AMD EPYC).", "Our DFT code, HSE06 single point with band energies (12 atoms, 4×4×4 k-mesh, bands at 2 k-points): 21 s on 16 vCPUs (AMD EPYC).", "Our DFT code, r²SCAN single point with band energies (12 atoms, 147 k-points, bands at 4 k-points): 6 s on 4 vCPUs (AMD EPYC).", "Our DFT code, r²SCAN DFPT Γ-point phonons, permittivity and Born charges with their ground state (12 atoms, 75 k-points, further k-points of its own for the field's response): 12 s on 16 vCPUs (AMD EPYC).", "pydefect, finite-size charge corrections, 25 runs: 2 to 5 s each on 4 vCPUs, summing to 65 s.", "Its runs, timed or not, include those on the perfect crystal, and the semilocal search for the defect's structures."]}}